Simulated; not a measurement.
{"formula": "LiInF4", "space_group": "Pbcn", "property": "effective masses", "method": {"name": "r²SCAN without spin–orbit coupling or phonons, as the bare bands' conductivity masses, averaged over each edge's carriers at 300 K", "program": "The DFT code and BoltzTraP2 26.3.1", "known_error": "We have no test on bands as narrow as its holes', whose masses depend strongly on the functional, and whose real carriers often hop as small polarons, while in our tests the electrons' masses of 12 semiconductors were 8% off HSE06's."}, "notes": ["A carrier's mass is the harmonic mean over directions.", "The distance to the next band is the least at one k-point, among the states within 0.1 eV of the edge.", "Values are capped at 50 mₑ. A heavier mass is only rough, and the interpolation's noise can make it far too light.", "The remaining notes are on the crystal's structure and ground state.", "The gap of a halide in r²SCAN is typically 25 to 35% too narrow, by our tests."], "structure": {"cell": {"a": 4.759, "b": 11.683, "c": 4.977}, "sites": [["Li", "4c", 0, 0.0551, 0.25], ["In", "4c", 0, 0.3322, 0.25], ["F", "8d", 0.2273, 0.1916, 0.0833], ["F", "8d", 0.2362, 0.0561, 0.5676]], "relaxed_in": "r²SCAN", "starting_structure": "a measured one from the Crystallography Open Database"}, "values": {"electron_mass_mₑ": 0.59, "electron_masses_by_direction_mₑ": {"along a": 0.57, "along c": 0.59, "along b": 0.61}, "electron_density_of_states_mass_mₑ": 0.59, "effective_density_of_conduction_states_at_300_K_per_cm3": 1.1e+19, "conduction_bottom_at": "Γ", "distance_to_the_next_conduction_band_eV": 0.76, "hole_mass_mₑ": 9.7, "hole_masses_by_direction_mₑ": {"along a": 4.3, "along c": 16, "along b": "over 50"}, "hole_density_of_states_mass_mₑ": 11, "effective_density_of_valence_states_at_300_K_per_cm3": 9.6e+20, "valence_top_at": "Γ", "distance_to_the_next_valence_band_eV": 0.0}, "ground_state": {"method": "r²SCAN", "program": "dft", "energy_above_hull_meV_per_atom": 0, "magnetic_order": "none"}, "notes_on_the_results": {"notes": ["Holes, whose edge lies at Γ: 4.29 mₑ along a, 16.2 along c and 67 along b, with a harmonic mean of 9.69. Their density-of-states mass, with all bands and valleys, is 11.4 mₑ. At the edge's own wavevector, the next band lies 0.04 eV lower. Among the states within 0.1 eV of the edge, that vertical distance falls to zero."]}, "run_times": {"this_property": ["r²SCAN single point with band energies, 5 runs (24 atoms, 32 k-points): from 9 s (bands at 48 k-points) to 36 s (bands at 320 k-points) on 16 vCPUs (AMD EPYC), summing to 97 s.", "BoltzTraP2, band interpolation and Boltzmann transport (24 atoms, 12 bands, 537 irreducible k-points): 6 s on 4 vCPUs (Intel Xeon).", "Together these used 26 vCPU-minutes."]}}